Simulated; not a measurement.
{"formula": "Sc2FeCo5B2", "space_group": "P4/mbm", "property": "Bader charges", "method": {"name": "r²SCAN, with Bader's analysis of the density", "program": "our DFT code", "known_error": "In our tests on over 100 crystals, our DFT code's and VASP's mean charges of an element differed by 0.01 e in the median, and by about 0.3 e at most, in perchlorates, where our DFT code's match a calculation with all the electrons."}, "notes": ["Sites are numbered by element in the order of the structure's list, and are given only where an element's atoms differ by 0.05 e or more.", "A Bader charge is not an oxidation state: in a salt it's usually smaller, and in an alloy it also counts how the atoms share the space.", "Our own script averages the atoms' charges, and gives any maximum of the density on a bond between two like atoms of a non-metal or metalloid to those atoms.", "Electrons between the atoms, as in an electride, count as an atom's unless the density has a maximum there.", "The remaining notes are on the crystal's structure and ground state.", "r²SCAN puts the magnetic metals Cr, Fe and Co too low in energy beside many of their compounds, so one that has been made can seem unstable, most of all where that element is among its competing phases.", "r²SCAN can give a metal moments that are too large, or that the real one lacks, and can choose the wrong order."], "values": {"mean_charges_e": {"Sc": 1.53, "Fe": 0.17, "Co": -0.41, "B": -0.61}, "charges_of_unlike_sites_e": {"Co1": -0.31, "Co2": -0.43}, "mean_basin_volumes_Å3": {"Sc": 9.4, "Fe": 12.1, "Co": 12.5, "B": 8.5}}, "structure": {"cell": {"a": 8.702, "c": 2.919}, "sites": [["Sc", "4g", 0.1767, 0.6767, 0], ["Fe", "2a", 0, 0, 0], ["Co", "2c", 0, 0.5, 0.5], ["Co", "8j", 0.067, 0.2186, 0.5], ["B", "4g", 0.379, 0.879, 0]], "relaxed_in": "r²SCAN", "starting_structure": "a calculated one from the Alexandria database"}, "ground_state": {"method": "r²SCAN", "program": "our DFT code", "energy_above_hull_meV_per_atom": 2, "magnetic_order": "ferrimagnetic"}, "run_times": {"this_property": ["Our DFT code, r²SCAN single point with Bader charges (20 atoms, 384 k-points, spin-polarised): 85 s on 16 vCPUs (Intel Xeon)."]}}